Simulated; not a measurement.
{"formula": "Na2Li2MoO4", "space_group": "P-1", "property": "orbital make-up of the electronic states", "method": {"name": "r²SCAN+U (U = 2.7 eV on Mo), with Löwdin's projections of the states", "program": "our DFT code", "known_error": "In our tests on eleven compounds of Cr to Ni, VASP's U, which acts on other orbitals than our DFT code's, gave the d states 1 to 9 points more of the valence edge, in one made the lowest empty state another band's, and moved the d states' centre up by up to 0.4 eV and the anion's p down by up to 0.6 in the five where those were compared, while another choice of orbitals often changes a share by 10 to 60% of itself."}, "notes": ["Our DFT code projects the states on free atoms' orbitals, made orthogonal by Löwdin's method, and our own script averages over energy, so counts and shares are approximate.", "A shell's centre is the mean energy of the middle 80% of its filled states, over all its element's atoms, and its marks are the means around their 10% and 90% points. Its count includes its share of the bonds, so a formally empty shell has one too.", "What a shell has below the lowest energy that is counted, as in the 2s bands of N, O and F, is left out, so its count can be short.", "Energies are from the valence-band top, and states are counted down to −12 eV. A shell may have gaps between its marks, so its centre is a mean and needn't be a level. Weight in a distant band can pull a mark far out, and the centre too.", "The U lowers the filled states of the shell that it acts on and raises the empty ones, so these figures depend on its size.", "The shares of the highest filled and the lowest empty state are means over any states that are degenerate with them. Those within 0.3 eV can differ, since a flatter band nearby can outweigh that state.", "The rest of the states lies in shells that aren't named, such as most elements' outer s, or in no orbital, as between the atoms. Most metals' empty p shells aren't projected on, so their neighbours' counts and shares take in part of that weight.", "The remaining notes are on the crystal's structure and ground state.", "The crystal's structure is within 0.1 Å of space group C2/m.", "The gap in r²SCAN+U may be too narrow, but a U on Mo or W can also open a gap in a crystal that is really a metal.", "r²SCAN+U can choose the wrong magnetic order, or give one to a crystal that really has none.", "With a U, an order of the d orbitals can distort a crystal far more than it really does."], "caution": "The crystal's structure or ground state is in some doubt; see the notes after the results.", "values": {"filled_shells": {"Mo 4d": {"electrons_per_atom": 3.8, "centre_eV": -3.84, "lower_mark_eV": -5.8, "upper_mark_eV": -0.3}, "O 2p": {"electrons_per_atom": 5.2, "centre_eV": -3.37, "lower_mark_eV": -5.1, "upper_mark_eV": -1.9}}, "shares_within_0.3_eV_of_the_valence_band_top_percent": {"Mo 4d": 47, "O 2p": 47, "the rest": 5}, "shares_within_0.3_eV_of_the_conduction_band_bottom_percent": {"Mo 4d": 67, "O 2p": 26, "the rest": 7}, "shares_of_the_highest_filled_state_percent": {"O 2p": 50, "Mo 4d": 45, "the rest": 5}, "shares_of_the_lowest_empty_state_percent": {"Mo 4d": 66, "O 2p": 21, "the rest": 13}}, "structure": {"cell": {"a": 3.155, "b": 5.622, "c": 6.254, "alpha": 92.16, "beta": 104.07, "gamma": 105.69}, "sites": [["Na", "2i", 0.3949, 0.5624, 0.2131], ["Li", "2i", 0.2747, 0.9283, 0.6194], ["Mo", "1a", 0, 0, 0], ["O", "2i", 0.0903, 0.8747, 0.3007], ["O", "2i", 0.3073, 0.76, 0.8852]], "relaxed_in": "r²SCAN+U (U = 2.7 eV on Mo)", "starting_structure": "a calculated one from the Alexandria database"}, "ground_state": {"method": "r²SCAN+U", "program": "our DFT code", "energy_above_hull_meV_per_atom": 16, "magnetic_order": "antiferromagnetic"}, "notes_on_the_results": {"notes": ["The remaining notes are on the crystal's structure and ground state.", "The crystal's relaxation began in space group C2/m with 9 atoms in the primitive cell, and didn't keep that symmetry.", "Against the structure on which the magnetic orders were first compared, the lowest one's relaxation strains the crystal by up to 1.2%.", "The electrons with a U may settle in several states, and this is the lowest that a search found in this cell.", "A U works against bonds between atoms of Mo or W, and favours moments in their place. In this crystal, atoms of Mo or W have moments, and their polyhedra share edges or faces. Not all such neighbours really bond. But if these do, their moments, their couplings and the gap may be false, and a form with shorter bonds may be more stable. An oxide may also seem much more stable than it is: of 36 with such moments, the U lowered the energy above the hull in 28, and by over 100 meV per atom in 11."]}, "run_times": {"this_property": ["Our DFT code, r²SCAN+U single point with density of states (18 atoms, 100 k-points, 990-point k-mesh for the density of states, spin-polarised): 34 s on 16 vCPUs (AMD EPYC)."]}}